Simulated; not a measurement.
{"step": "SiH3CH2CHCH2* → CH2CHCH2* + SiH3*", "face": "NiSi(010)", "about": "Part of a network of reactions for the thermal atomic layer deposition of NiSi on itself. The slab was cut from the crystal at rev-vdW-DF2's lattice (a = 5.156, b = 3.364, c = 5.600 Å), and is 6.7 Å thick, with its lowest 40% of atoms held and Ni and Si outermost. In rev-vdW-DF2 its surface energy is 16% above that of the lowest face that was tried, (111), at chemical potentials midway between those of the film's equilibria with its two neighbouring solids. In rev-vdW-DF2's tests of this slab with Cl, CO and an adatom, a finer k-mesh than the energies' moved an energy of adsorption by up to 0.01 eV (0.9%), a wider cell (where the site was the same) by 0.05 eV (3.9%), and more held layers by 0.03 eV (2.3%), where the percentages are of those energies' mean size. Large adsorbates in the wide cell also shift the top atoms sideways, by up to 0.5 Å, which those tests don't cover. ", "method": "Plane-wave PAW DFT in our DFT code. rev-vdW-DF2 made the structures and vibrations, from starts that learned potentials proposed, and r²SCAN+rVV10, optB88-vdW and RPBE are single points on those structures. optB88-vdW is close kin to rev-vdW-DF2, so their agreement shows little, and RPBE has no dispersion, so it binds large fragments too weakly. A star marks what is adsorbed. Each fragment is alone in its cell on a clean face, where a film that grows is crowded and rough. Energies are electronic, with no zero-point energy unless they say so. The slab is Ni40Si40, with its lowest 32 atoms held, in a cell of 1.16 nm² by 25 Å, with a dipole correction. Its k-mesh is 2×2 shifted for structures and 3×3 shifted for energies, which are extrapolated from a Gaussian smearing of 0.2 eV. Each energy had a search for lower electronic states. rev-vdW-DF2's also tested for a magnet, and the other methods have spin only where it found one. Wavenumbers are with the slab held still, so by the reduced mass the stretch of a bond to one of its atoms is too low, by up to about half where that atom is much the lighter. Reactants and products are each at their lowest found, and apart, from runs that aren't among those timed here. For a metal complex that any cycle doses, a whole silane, H2, O2, O3 and N2O, that is only among the forms in which it lands from the gas. Free molecules and solids were relaxed in rev-vdW-DF2 too, in cells and meshes of their own, and each method has one cutoff for them and the slab. Atoms count as bonded within 1.22 times the sum of their covalent radii plus 0.1 Å, and hollows of different stacking aren't told apart.", "search": "The learned potential PET-MAD began 18 scans and 40 guesses with the bonds half made, and refined the lowest, which it also tried at 24 other places. Another learned potential climbed from 32 copies of the lowest tops. DFT tried 2 of the lowest paths, and a lower one may exist. Moves between sites and conformers are taken to be faster than the step. One calculator jumped between all these structures, which is the likely cause of any warning on its trajectory's energy.", "known_errors": ["Against 15 barriers of small molecules on Ru, Rh, Ir and NiAl, derived from measurements (three are those of functionals that match molecular beams, one of them RPBE), the mean absolute error was 0.41 eV (46% of the mean size) in rev-vdW-DF2, 0.50 (55%) in r²SCAN+rVV10, 0.35 (39%) in optB88-vdW and 0.16 (18%) in RPBE. On average rev-vdW-DF2 put the 7 from the gas 0.56 eV (77%) too low, the 5 splittings on the surface 0.29 eV (31%) too low and the 3 recombinations 0.28 eV (22%) too high. In rev-vdW-DF2, 29 differences between them of over 0.2 eV (0.87 on average) were 58% off, and 86% had the right sign. So rev-vdW-DF2 missed our pass mark (0.2 eV and 25%, with differences under 50% off and 85% right in sign). RPBE met it. Trends between faces are barely tested. No measured case had a halogen, a precursor or a large ligand, or was on Mo or a silicide.", "A random 162 steps were searched again on PET-MAD alone, about three times as hard and from another seed. In rev-vdW-DF2 its top was over 0.1 eV lower (about 14% of a typical barrier) in 24, and that much higher in 11. Only 10 of the lower ones were converged saddles that lead to the products, and those were at most 0.5 eV lower.", "As a test of the program alone, VASP made r²SCAN+rVV10 single points on the same structures for 1099 steps of smaller fragments without spin. Its barriers differed from our DFT code's by a mean 0.004 eV (0.6% of their mean size), and by at most 0.03."], "outcome": "The top is a saddle that was converged on DFT's forces, with a negative curvature along its mode. DFT relaxations from its two sides gave the structures before and after it. Those could stop at 0.05 eV/Å, so either may be a shelf and no true minimum.", "top_above_the_reactants_eV": {"rev-vdW-DF2": 1.54, "r²SCAN+rVV10": 1.69, "optB88-vdW": 1.49, "RPBE": 1.37, "range": "0.32 eV, 21% of their mean size (0.20 eV without RPBE)"}, "top_above_the_free_molecule_eV": {"rev-vdW-DF2": -1.14, "r²SCAN+rVV10": -1.5, "optB88-vdW": -1.01, "RPBE": -0.02, "range": "1.48 eV, 161% of their mean size (0.49 eV without RPBE)", "signs": "too near zero to tell"}, "reaction_energy_eV": {"rev-vdW-DF2": 0.35, "r²SCAN+rVV10": 0.31, "optB88-vdW": 0.32, "RPBE": 0.34, "range": "0.04 eV, 12% of their mean size (0.04 eV without RPBE)", "signs": "agree"}, "rates": {"about": "By transition-state theory, at kT/h over the highest in free energy of the top and the two sides, with no tunnelling, diffusion or count of equivalent paths. Where two fragments meet, a constant is per site, and is to be multiplied by both coverages. The adsorbate's atoms vibrate harmonically on a rigid slab, with imaginary modes and those under 50 cm⁻¹ raised to that, which understates the entropy of what is loosely bound.", "°C": [200, 300, 400], "forward": {"rev-vdW-DF2_zero_point_change_to_the_top_eV": -0.04, "rev-vdW-DF2_prefactor_over_the_top_at_300_°C_per_s": "3.9e+13", "log10_rate_constant_per_s": {"rev-vdW-DF2": [-2.5, 0.4, 2.4], "r²SCAN+rVV10": [-4.1, -0.9, 1.3], "optB88-vdW": [-2.0, 0.8, 2.8], "RPBE": [-0.7, 1.9, 3.7], "range": [3.4, 2.8, 2.4], "range_without_RPBE": [2.1, 1.7, 1.5]}}, "backward": {"rev-vdW-DF2_zero_point_change_to_the_top_eV": 0.0, "rev-vdW-DF2_prefactor_over_the_top_at_300_°C_per_s": "1.7e+13", "log10_rate_constant_per_s": {"rev-vdW-DF2": [0.5, 2.8, 4.4], "r²SCAN+rVV10": [-1.5, 1.1, 2.9], "optB88-vdW": [0.7, 2.9, 4.5], "RPBE": [2.3, 4.2, 5.6], "range": [3.8, 3.1, 2.7], "range_without_RPBE": [2.2, 1.8, 1.6]}}, "from_the_gas": {"about": "Of an ideal gas that is trapped at every collision, and then either leaves or takes this step, on 15 sites a nm².", "collisions_per_site_and_s_at_10_Pa": [9500.0, 8600.0, 8000.0], "log10_chance_per_collision": {"rev-vdW-DF2": [0.0, 0.0, 0.0], "r²SCAN+rVV10": [0.0, 0.0, 0.0], "optB88-vdW": [0.0, 0.0, 0.0], "RPBE": [-6.0, -6.0, -6.0], "range": [6.0, 6.0, 6.0], "range_without_RPBE": [0.0, 0.0, 0.0]}}}, "in_rev-vdW-DF2": {"apart": {"SiH3CH2CHCH2*": "C to 1 Si (×2); Si to 2 Ni and 1 Si; H to 1 Ni (×2)", "CH2CHCH2*": "C to 1 Si (×3)", "SiH3*": "Si to 1 Ni and 1 Si; H to 1 Ni"}, "along_the_path": {"before": {"eV_against_the_top_on_the_structures_mesh": -0.16, "parting_C6–Si9_Å": 1.99, "bonded": "C to 1 Si; Si to 2 Ni and 1 Si; H to 1 Ni (×2)"}, "top": {"eV_against_the_top_on_the_structures_mesh": 0.0, "parting_C6–Si9_Å": 2.48, "bonded": "C to 1 Si; Si to 2 Ni and 1 Si; H to 1 Ni (×2)"}, "after": {"eV_against_the_top_on_the_structures_mesh": -0.13, "parting_C6–Si9_Å": 3.26, "bonded": "C to 1 Si; Si to 2 Ni and 1 Si; H to 1 Ni (×2)"}}, "at_the_top": {"bonds_to_the_slab_Å": {"C1–Si(s)": [1.98], "Si9–Ni(s)": [2.28, 2.31], "Si9–Si(s)": [2.46], "H10–Ni(s)": [1.63], "H11–Ni(s)": [1.68]}, "own_bonds_Å": {"C1–C4": 1.46, "C4–C6": 1.36, "Si9–H10": 1.67, "Si9–H11": 1.62, "Si9–H12": 1.49}, "bader_charge_e": -0.35, "bader_charges_e": {"C1": -0.56, "C4": -0.01, "C6": -0.17, "Si9": 1.84}, "work_function_eV": {"clean": 5.01, "with_it": 4.26}, "d_band_centre_of_the_bonded_atoms_when_clean_eV": -1.77, "largest_move_of_a_slab_atom_Å": 0.24, "wavenumbers_cm-1": "174i 93 120 145 176 201 270 294 377 461 477 512 584 671 714 745 875 939 980 1019 1043 1110 1152 1191 1268 1361 1413 1472 1516 1554 2158 2893 2976 2997 3031 3125", "structure_Å": "C1 0.00 0.00 1.93; H2 0.50 0.87 2.38; H3 -1.08 0.21 1.81; C4 0.24 -1.23 2.68; H5 -0.43 -2.07 2.45; C6 1.27 -1.45 3.54; H7 1.31 -2.37 4.13; H8 1.89 -0.62 3.88; Si9 2.91 -2.27 1.88; H10 3.09 -0.63 1.64; H11 1.90 -3.54 1.76; H12 3.76 -2.56 3.06; Si(s) 0.65 -0.02 0.06; Si(s) 4.46 -2.70 0.02; Ni(s) 2.14 -3.52 0.10; Ni(s) 2.79 -0.91 0.06"}}, "doubts": ["Some of these results are doubtful; see the notes after them."], "notes_on_the_results": {"doubts": ["SiH3* has a pose 0.10 eV lower in rev-vdW-DF2 that counts as broken, though its Si–H distance is only 2.08 Å, so its energy depends on where a bond is taken to end."]}, "run_times": ["a search for a fragment's poses with the learned potential PET-MAD (92 atoms): 1,498 s on 16 vCPUs (Intel Xeon).", "a search for a step's saddles with the learned potential PET-MAD (92 atoms): 1,835 s on 16 vCPUs (Intel Xeon).", "rev-vdW-DF2 search for a saddle and its ends in our DFT code, with the learned potential PET-MAD choosing the steps (92 atoms): 772 s on 16 vCPUs (Intel Xeon).", "rev-vdW-DF2 relaxation of a slab in our DFT code (80 atoms): 40 s on 16 vCPUs (Intel Xeon).", "rev-vdW-DF2 single point on a slab in our DFT code, with a search for lower electronic states, 3 runs (80 to 92 atoms): 38 to 545 s each on 16 vCPUs (AMD EPYC, Intel Xeon).", "r²SCAN+rVV10 single point on a slab in our DFT code, with a search for lower electronic states, 2 runs (80 to 92 atoms): 291 to 477 s each on 16 vCPUs (Intel Xeon).", "optB88-vdW single point on a slab in our DFT code, with a search for lower electronic states, 2 runs (80 to 92 atoms): 35 to 221 s each on 16 vCPUs (AMD EPYC, Intel Xeon).", "RPBE single point on a slab in our DFT code, with a search for lower electronic states, 2 runs (80 to 92 atoms): 28 to 42 s each on 16 vCPUs (AMD EPYC).", "searches for saddles and their ends with a learned potential, and not DFT (92 atoms): 21 s on one shared H100.", "rev-vdW-DF2 force constants of an adsorbate by finite differences in our DFT code, 2 runs (92 atoms): 724 to 1,660 s each on 16 vCPUs (AMD EPYC, Intel Xeon)."]}